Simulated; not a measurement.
{"formula": "Ti4Ni3Cu", "space_group": "P2", "property": "relaxed structure and formation energy", "method": {"name": "r²SCAN", "program": "dft", "known_error": "On magnetic metals in our tests, it missed measured formation enthalpies by 0.08 eV per atom and volumes by 2% on average. Its competing phases and elements may have used any of our builds. Put on one zero, their energies agreed within 0.13 meV per atom in nine of ten, but about one magnetic run in fifty ended in another state."}, "notes": ["A learned potential took the relaxation's first steps, and DFT finished it. No distortion of lower symmetry was looked for, except any that an order of spins or orbitals brings, so the crystal may be unstable against one.", "The hull is built from a list of measured and predicted phases of these elements, in the same method. Most of those were relaxed by a learned potential and then loosely by DFT, which in a few left the potential's cell as it was.", "In our tests the cohesive energies of 22 transition metals missed by 0.4 eV per atom on average, and a compound carries its elements' errors in proportion.", "The states at the Fermi level are averaged over about 0.1 eV.", "A label such as Ti1 counts that element's sites, in the structure's order.", "The formation energy is relative to ω-Ti (lower in r²SCAN than its usual form), ferromagnetic fcc Ni and fcc Cu.", "Our list of phases has no other structure of this formula, so none was compared.", "r²SCAN can give a metal moments that are too large, or that the real one lacks, and can choose the wrong order."], "structure": {"cell": {"a": 4.251, "b": 6.262, "c": 8.188, "beta": 91.03}, "sites": [["Ti", "1a", 0, 0, 0], ["Ti", "1a", 0, 0.4942, 0], ["Ti", "1b", 0, 0.0072, 0.5], ["Ti", "1b", 0, 0.5007, 0.5], ["Ti", "2e", 0.4664, 0.4951, 0.7309], ["Ti", "2e", 0.4802, 0.0043, 0.7701], ["Ni", "1c", 0.5, 0.2938, 0], ["Ni", "1d", 0.5, 0.2095, 0.5], ["Ni", "2e", 0.0556, 0.7334, 0.2495], ["Ni", "2e", 0.0574, 0.2648, 0.2497], ["Cu", "1c", 0.5, 0.7156, 0], ["Cu", "1d", 0.5, 0.7848, 0.5]], "relaxed_in": "r²SCAN", "before_relaxation": {"source": "a calculated one from the Alexandria database", "space_group": "Pmma", "cell": {"a": 8.612, "b": 5.58, "c": 4.574}, "sites": [["Ti", "4g", 0, 0.2477, 0], ["Ti", "4k", 0.25, 0.2457, 0.4144], ["Ni", "2c", 0, 0, 0.5], ["Ni", "2e", 0.25, 0, 0.8792], ["Ni", "2f", 0.25, 0.5, 0.8807], ["Cu", "2d", 0, 0.5, 0.5]]}}, "values": {"formation_energy_eV_per_atom": -0.272, "energy_above_hull_meV_per_atom": 64, "cohesive_energy_eV_per_atom": 4.85, "band_gap_eV": 0.0, "states_at_fermi_level_per_eV_per_atom": 0.83, "unenhanced_sommerfeld_coefficient_mJ_per_K2_per_mol_of_atoms": 1.97, "density_g_per_cm3": 6.57, "volume_Å3_per_atom": 13.62, "magnetic_order": "ferrimagnetic", "kind_of_order_is_decided_in_this_method": true, "net_moment_μB_per_formula_unit": 0.67, "dimensions_of_bonding": 3, "is_polar": true, "nearest_neighbours_Å": {"Ti–Ni": 2.47, "Ti–Cu": 2.54}, "neighbours": {"Ti1": "6 Ni (2 at 2.64, 2 at 2.65 and 2 at 2.81 Å), 2 Cu at 2.77 Å and 6 Ti at 2.80 to 3.17 Å", "Ti2": "6 Ni (2 at 2.47, 2 at 2.51 and 2 at 2.54 Å), 2 Cu at 2.54 Å and 6 Ti at 2.99 to 3.17 Å", "Ti3 and Ti5": "6 Ni at 2.47 to 2.69 Å, 2 Cu at 2.54 to 2.63 Å and 6 Ti at 2.72 to 3.21 Å", "Ti4": "6 Ni (2 at 2.53, 2 at 2.54 and 2 at 2.80 Å), 6 Ti at 2.72 to 3.17 Å and 2 Cu at 2.77 Å", "Ti6": "6 Ni at 2.56 to 2.84 Å, 2 Cu at 2.61 Å and 6 Ti at 2.80 to 3.21 Å", "Ni1 and Ni2": "8 Ti at 2.47 to 2.81 Å, 1 Cu at 2.64 to 2.66 Å and 2 Ni at 2.78 to 2.81 Å", "Ni3": "8 Ti at 2.52 to 2.84 Å, 4 Cu at 2.78 to 3.17 Å and 1 Ni at 2.93 Å", "Ni4": "8 Ti at 2.49 to 2.81 Å and 3 Ni (1 at 2.78, 1 at 2.81 and 1 at 2.93 Å)", "Cu1": "8 Ti at 2.54 to 2.77 Å and 5 Ni (1 at 2.64, 2 at 2.81 and 2 at 3.10 Å)", "Cu2": "8 Ti at 2.54 to 2.77 Å and 3 Ni (1 at 2.66 and 2 at 2.78 Å)"}, "lowest_mixture_of_other_formulas": [{"formula": "TiNi", "space_group": "Cmcm", "share_of_atoms": 0.75, "formation_energy_eV_per_atom": -0.4, "structure_is_from": "the Materials Project"}, {"formula": "TiCu", "space_group": "P4/nmm", "share_of_atoms": 0.25, "formation_energy_eV_per_atom": -0.143, "structure_is_from": "the Materials Project"}], "energy_above_that_mixture_meV_per_atom": 64}, "notes_on_the_results": {"notes": ["The crystal's relaxation began in space group Pmma with 16 atoms in the primitive cell, and didn't keep that symmetry."]}, "run_times": {"relaxation_and_ground_state": ["The learned potential PET-OMat, first guess at the structure, which DFT may not use (16 atoms): 12 s on 4 vCPUs (AMD EPYC).", "r²SCAN single point, 2 runs (16 atoms): 19 s (144 k-points, light settings) and 22 s (48 k-points, spin-polarised) on 4 vCPUs (Intel Xeon).", "r²SCAN single point, 90 runs (spin-polarised): from 7 s (16 atoms, 144 k-points, light settings) to 2.0 min (16 atoms, 384 k-points) on 16 vCPUs, summing to 48 min.", "r²SCAN relaxation, 8 runs (spin-polarised): from 24 s (16 atoms, 180 k-points, 5 steps) to 5.2 min (16 atoms, 200 k-points, 11 steps) on 16 vCPUs, summing to 16 min.", "r²SCAN single point, 2 runs (16 atoms, 144 k-points, spin-polarised, light settings): 2.3 to 2.8 min each on 16 vCPUs.", "r²SCAN single point with band energies (16 atoms, 384 k-points, bands at 288 k-points, spin-polarised): 4.2 min on 16 vCPUs (Intel Xeon).", "Together these used 20 vCPU-hours."]}}